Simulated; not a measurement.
{"formula": "CoMoTeO6", "space_group": "P2_12_12", "property": "band gap", "method": {"name": "HSE06, without phonons or spin–orbit coupling, but for the values that name the coupling", "program": "dft", "known_error": "In our tests on 44 magnetic insulators of 3d metals, HSE06 missed the measured gap, mostly an edge of absorption, by 0.7 eV on average, and was usually too wide."}, "notes": ["Excitations within a partly filled d shell can absorb light far below this gap.", "That is with the moments along c, and is only an estimate, since a magnet's band edges may be other states in the two methods.", "Coordinates of k are in the reciprocal axes of the conventional cell.", "The remaining notes are on the crystal's structure and ground state.", "r²SCAN+U+rVV10 can choose the wrong magnetic order, or give one to a crystal that really has none."], "structure": {"cell": {"a": 5.057, "b": 5.219, "c": 8.758}, "sites": [["Co", "2a", 0, 0, 0.0234], ["Mo", "2b", 0, 0.5, 0.6912], ["Te", "2b", 0, 0.5, 0.25], ["O", "4c", 0.1572, 0.711, 0.5722], ["O", "4c", 0.2195, 0.3183, 0.1098], ["O", "4c", 0.2448, 0.8146, 0.2034]], "relaxed_in": "r²SCAN+U+rVV10 (U = 2.3 eV on Co and 2.7 eV on Mo)", "starting_structure": "a measured one from the Crystallography Open Database"}, "values": {"band_gap_eV": 3.48, "gap_type": "indirect", "valence_top_at": "Γ", "conduction_bottom_at": "zone-boundary point k = (0.5, 0, 0.5)", "least_direct_gap_eV": 3.69, "least_direct_gap_at": "zone-boundary point k = (0.5, 0, 0)", "band_gap_with_spin_orbit_eV": 3.46, "sizes_of_the_largest_moments_within_atomic_spheres_μB": {"Co": 2.63}}, "measured": ["Measured: ordered moment 3.13 μB (for Co, 10 K, powder neutron diffraction).", "Measured: ordered moment 3.59 μB (for Co, 2 K, powder neutron diffraction).", "Measured: ordered moment 3.444 μB (single crystal, for Co, 5 K, single-crystal neutron diffraction)."], "ground_state": {"method": "r²SCAN+U+rVV10", "program": "dft", "energy_above_hull_meV_per_atom": 12, "band_gap_eV": 2.71, "band_gap_with_spin_orbit_eV": 2.7, "magnetic_order": "antiferromagnetic"}, "notes_on_the_results": {"notes": ["The gap with spin–orbit coupling is HSE06's, less the 0.02 eV that the coupling takes from the gap in r²SCAN+U+rVV10 on this structure."]}, "run_times": {"this_property": ["HSE06 single point with band energies (18 atoms, 32 k-points, bands at 1 k-point, spin-polarised): 2.5 min on 16 vCPUs (AMD EPYC)."]}}